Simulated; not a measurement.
{"formula": "CaLaFeWO6", "space_group": "P1", "property": "magnetic ordering temperature, exchange couplings and magnons", "method": {"name": "r²SCAN linear response, with a classical Monte Carlo", "program": "The DFT code and UppASD 6.0.2"}, "notes": ["These values belong to the calculated collinear order, which may well not be the real one, and another order would have others.", "The spins are turned slightly, with all the electrons free to relax, and the energy is mapped on E = −Σ J e·e over pairs of unit vectors, so a positive J favours parallel spins.", "The response leaves out the U with which the crystal was relaxed.", "The model leaves out anisotropy, which can hold a collinear order against a small gain.", "The Curie–Weiss temperature is much rougher than an ordering temperature, and can have the wrong sign where couplings compete.", "A coupling's neighbours are the number of such pairs that an atom of its first site has, on average.", "An element's sites are numbered as they come in the structure.", "The values leave out spin–orbit coupling.", "The remaining notes are on the crystal's structure and ground state.", "The gap in r²SCAN+U may be too narrow, but a U on Mo or W can also open a gap in a crystal that is really a metal.", "The magnetic orders were compared without spin–orbit coupling, which is strong on W, and can change which is lowest.", "r²SCAN+U can choose the wrong magnetic order, or give one to a crystal that really has none."], "caution": "Some of these results are doubtful; see the notes after them.", "structure": {"cell": {"a": 5.549, "b": 5.737, "c": 7.852, "alpha": 90.44, "beta": 90.44, "gamma": 91.84}, "sites": [["Ca", "1a", 0, 0, 0], ["Ca", "1a", 0.49, 0.3884, 0.4944], ["La", "1a", 0.4642, 0.4913, 0], ["La", "1a", 0.9483, 0.8971, 0.5006], ["Fe", "1a", 0.4726, 0.9445, 0.2471], ["Fe", "1a", 0.9724, 0.4453, 0.7486], ["W", "1a", 0.4714, 0.9479, 0.7497], ["W", "1a", 0.9774, 0.4418, 0.2506], ["O", "1a", 0.075, 0.4695, 0.4825], ["O", "1a", 0.1733, 0.7361, 0.1956], ["O", "1a", 0.1773, 0.746, 0.7977], ["O", "1a", 0.2634, 0.2462, 0.2027], ["O", "1a", 0.2739, 0.2251, 0.8046], ["O", "1a", 0.3798, 0.976, 0.5147], ["O", "1a", 0.5777, 0.9226, 0.9803], ["O", "1a", 0.6605, 0.6621, 0.6915], ["O", "1a", 0.6871, 0.6338, 0.2955], ["O", "1a", 0.7604, 0.1574, 0.6978], ["O", "1a", 0.7728, 0.1528, 0.2983], ["O", "1a", 0.8877, 0.4112, 0.0148]], "relaxed_in": "r²SCAN+U (U = 2.5 eV on Fe and 3 eV on W)", "starting_structure": "a calculated one from the Materials Project"}, "values": {"curie_temperature_K": null, "mean_field_temperature_K": null, "curie_weiss_temperature_K": -114, "model_keeps_the_order": false, "magnon_bandwidth_meV": null, "mean_spins_with_what_they_induce_μB": {"Fe1": 3.81, "Fe2": 3.84, "W1": 0.84, "W2": 0.81}, "chief_couplings": [{"pair": "Fe1–W1", "distance_Å": 3.91, "neighbours": 1, "spins": "parallel", "J_meV": -1.1}, {"pair": "Fe1–W1", "distance_Å": 3.95, "neighbours": 1, "spins": "parallel", "J_meV": -2.1}, {"pair": "Fe2–W2", "distance_Å": 3.91, "neighbours": 1, "spins": "parallel", "J_meV": -2.8}, {"pair": "Fe2–W2", "distance_Å": 3.94, "neighbours": 1, "spins": "parallel", "J_meV": -3.6}, {"pair": "Fe1–W2", "distance_Å": 3.93, "neighbours": 1, "spins": "opposed", "J_meV": -18.9}, {"pair": "Fe1–W2", "distance_Å": 3.93, "neighbours": 1, "spins": "opposed", "J_meV": -14.2}, {"pair": "Fe1–W2", "distance_Å": 4.02, "neighbours": 1, "spins": "opposed", "J_meV": -15.7}, {"pair": "Fe1–W2", "distance_Å": 4.08, "neighbours": 1, "spins": "opposed", "J_meV": -13.2}, {"pair": "Fe2–W1", "distance_Å": 3.93, "neighbours": 2, "spins": "opposed", "J_meV": -17.8}, {"pair": "Fe2–W1", "distance_Å": 4.04, "neighbours": 1, "spins": "opposed", "J_meV": -7.6}, {"pair": "Fe2–W1", "distance_Å": 4.07, "neighbours": 1, "spins": "opposed", "J_meV": -6.0}, {"pair": "W1–W1", "distance_Å": 5.74, "neighbours": 2, "spins": "parallel", "J_meV": -2.6}]}, "ground_state": {"method": "r²SCAN+U", "program": "dft", "energy_above_hull_meV_per_atom": 51, "magnetic_order": "ferrimagnetic", "kind_of_order_is_decided_in_this_method": null}, "notes_on_the_results": {"notes": ["In this calculation it is an insulator, with a gap of 0.20 eV. That is judged on a k-mesh, between whose points so narrow a gap may close.", "All of one atom's couplings add up to: Fe1 +59.7, Fe2 +43.3, W1 +41.3, W2 +51.5 meV. In such a sum each counts as positive where it favours this order. The model fades them out between 7 and 14 Å, and each sum is of the faded ones, though the chief couplings are given whole. In the model, parallel spins lie 56 meV per spin above this order, with the structure held.", "Cooled in UppASD, the model ends in a spiral or canted state, 4.9 meV per spin below this order. That gain is 16.6% of the cooled state's energy. In that state the Fe2–W2 pairs at 3.94 Å that are parallel in this order have a mean cosine of −0.84, and the Fe1–Fe2 pairs at 5.64 Å that are opposed in this order have a mean cosine of +0.86.", "In a classical Monte Carlo (UppASD) the cooled state orders at 121 K, against 243 K in mean field. Since that state isn't the collinear order that was calculated, neither of its temperatures is given as a value. Couplings from small turns may not hold so far from the calculated order, so they suggest only that turning some spins would lower it.", "The response is on a k-mesh of 108 points, with a smearing of 0.05 eV. The DFT code warned that this smearing is too wide for a gap on that mesh, so the couplings may be far from those at 0 K.", "With the same couplings, quantum spins that all had one S would have mean-field and Curie–Weiss temperatures (S + 1)/S times as large as these classical ones. But the model's moments differ in size, and if the real spins do too, no such factor holds.", "For Cr, Mn, Fe and Ni, r²SCAN's couplings are usually too strong (judging by Alaei et al., arXiv:2504.15764). Classical spins order too low, which partly hides that in the temperature.", "The remaining notes are on the crystal's structure and ground state.", "Whether the kind of order is decided isn't given, since it didn't pass our checks.", "The lowest calculated mixture of competing phases rests on the fitted energy of Fe, with which that metal's compounds are usually off by 0.1 eV for each of its atoms, and seldom by over 0.3. Alloys and other metal-rich compounds of Fe are left out in r²SCAN+U, and one of them might lower the mixture.", "Its opposed Fe and W moments are equal, as in an antiferromagnet, and it counts as ferrimagnetic only because no symmetry relates their sites."]}, "run_times": {"this_property": ["r²SCAN single point (20 atoms, 60 k-points, spin-polarised, light settings): 32 s on 16 vCPUs (AMD EPYC).", "r²SCAN single point with exchange couplings (20 atoms, 108 k-points, spin-polarised): 5.6 min on 16 vCPUs (Intel Xeon).", "UppASD, classical Heisenberg Monte Carlo temperature scan with the model's ground state (4 spins and 356 couplings per cell, supercells of some thousands of spins): 34 min on 2 vCPUs (AMD EPYC).", "Together these used 2.8 vCPU-hours."]}}